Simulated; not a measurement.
{"formula": "YAg2GeSe4", "space_group": "Cm", "property": "orbital make-up of the electronic states", "method": {"name": "r²SCAN, with Löwdin's projections of the states", "program": "our DFT code", "known_error": "In our tests on 61 crystals, our DFT code and VASP agreed within 0.05 eV on a centre and 1 point on a share nine times in ten, but another choice of orbitals often changes a share by 10 to 60% of itself, and typically moves a centre by 0.1 eV, or by 0.3 for an early metal's d and 0.7 for a metal's p."}, "notes": ["Our DFT code projects the states on free atoms' orbitals, made orthogonal by Löwdin's method, and our own script averages over energy, so counts and shares are approximate.", "A shell's centre is the mean energy of the middle 80% of its filled states, over all its element's atoms, and its marks are the means around their 10% and 90% points. Its count includes its share of the bonds, so a formally empty shell has one too.", "Energies are from the Fermi level, and states are counted down to −12 eV, or −17 for Y 4d, Ge 4s, Ge 4p and Se 4p. A shell may have gaps between its marks, so its centre is a mean and needn't be a level. Weight in a distant band can pull a mark far out, and the centre too.", "Densities of states are of both spins, and are converged to about 5%, except beside narrow peaks and in dips. Those at the Fermi level are averaged over about 0.1 eV, so beside a steep edge they take in its tail.", "The rest of the states lies in shells that aren't named, such as most elements' outer s, or in no orbital, as between the atoms. Most metals' empty p shells aren't projected on, so their neighbours' counts and shares take in part of that weight.", "The d shell of Y is wide enough to take in part of the neighbours' states, so its weight in the filled states and at the Fermi level can be too high.", "These states are calculated without spin–orbit coupling, which would split Se 4p."], "structure": {"cell": {"a": 13.053, "b": 5.534, "c": 5.646, "beta": 115.61}, "sites": [["Ag", "2a", 0, 0, 0], ["Ag", "2a", 0.2478, 0, 0.7689], ["Y", "2a", 0.4978, 0, 0.5389], ["Ge", "2a", 0.7475, 0, 0.2358], ["Se", "2a", 0.2522, 0, 0.2798], ["Se", "2a", 0.5106, 0, 0.0437], ["Se", "2a", 0.743, 0, 0.787], ["Se", "2a", 0.9854, 0, 0.4933]], "relaxed_in": "r²SCAN", "starting_structure": "a calculated one from the Alexandria database"}, "values": {"filled_shells": {"Ag 4d": {"electrons_per_atom": 9.8, "centre_eV": -3.68, "lower_mark_eV": -4.6, "upper_mark_eV": -2.2}, "Y 4d": {"electrons_per_atom": 1.8, "centre_eV": null, "lower_mark_eV": null, "upper_mark_eV": -1.2}, "Ge 4s": {"electrons_per_atom": 1.8, "centre_eV": -7.12, "lower_mark_eV": -11.5, "upper_mark_eV": -1.0}, "Ge 4p": {"electrons_per_atom": 2.0, "centre_eV": null, "lower_mark_eV": null, "upper_mark_eV": -1.2}, "Se 4p": {"electrons_per_atom": 4.7, "centre_eV": -2.85, "lower_mark_eV": -5.0, "upper_mark_eV": -0.8}}, "states_at_the_fermi_level_per_eV_per_atom": 0.31, "mean_states_per_eV_per_atom_in_ranges_from_the_fermi_level": {"−1.5 to 0 eV": 0.53, "−0.3 to 0 eV": 0.35, "0 to 0.3 eV": 0.26, "0 to 1.5 eV": 0.083}, "shares_at_the_fermi_level_percent": {"Se 4p": 60, "Ag 4d": 14, "Ge 4s": 10, "Ge 4p": 6, "Y 4d": 5, "the rest": 4}, "states_at_the_fermi_level_per_eV_per_atom_of_its_element": {"Ag 4d": 0.18, "Y 4d": 0.12, "Ge 4s": 0.25, "Ge 4p": 0.15, "Se 4p": 0.37}}, "ground_state": {"method": "r²SCAN", "program": "our DFT code", "energy_above_hull_meV_per_atom": 83, "magnetic_order": "none"}, "notes_on_the_results": {"notes": ["Part of Y 4d lies far down, among the s bands, which pull its lower mark down to −12.4 eV, and can pull its centre too, which comes out at −4.01 eV, so neither is given as a value.", "Part of Ge 4p lies far down, among the s bands, which pull its lower mark down to −12.9 eV, and can pull its centre too, which comes out at −4.47 eV, so neither is given as a value.", "Within 1.5 eV of the Fermi level the density of states, per eV and atom and averaged over about 0.1 eV, is highest (0.73) at the lower end of that range. Unaveraged, it is under 0.002, as in a gap or a very light band, from about +0.84 to +1.64 eV."]}, "run_times": {"this_property": ["Our DFT code, r²SCAN single point with density of states (8 atoms, 7×7×7 k-mesh, 13×13×13 k-mesh for the density of states): 70 s on 16 vCPUs (AMD EPYC)."]}}